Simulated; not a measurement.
{"formula": "PdP3O9", "space_group": "Cc", "property": "band gap", "method": {"name": "HSE06, without phonons or spin–orbit coupling", "program": "dft", "known_error": "In our one test on a magnet of a 4d or 5d metal HSE06's gap was about 2 eV wider than the measured one, and in 44 magnetic insulators of 3d metals it missed by 0.7 eV on average."}, "notes": ["The remaining notes are on the crystal's structure and ground state.", "r²SCAN can choose the wrong magnetic order, or give one to a crystal that really has none."], "caution": "The crystal's structure or ground state is in some doubt; see the notes after the results.", "structure": {"cell": {"a": 13.414, "b": 6.46, "c": 9.552, "beta": 128.98}, "sites": [["Pd", "4a", 0, 0.2414, 0], ["P", "4a", 0.1335, 0.0996, 0.8131], ["P", "4a", 0.2421, 0.4415, 0.7337], ["P", "4a", 0.3613, 0.0809, 0.6811], ["O", "4a", 0.0204, 0.1068, 0.8067], ["O", "4a", 0.127, 0.039, 0.1803], ["O", "4a", 0.1535, 0.4144, 0.0801], ["O", "4a", 0.1628, 0.3238, 0.7795], ["O", "4a", 0.2638, 0.0544, 0.0071], ["O", "4a", 0.2763, 0.2767, 0.6466], ["O", "4a", 0.3572, 0.4728, 0.4089], ["O", "4a", 0.3853, 0.0291, 0.3395], ["O", "4a", 0.4734, 0.139, 0.694]], "relaxed_in": "r²SCAN", "starting_structure": "a calculated one from the Alexandria database"}, "values": {"band_gap_eV": 2.42, "gap_type": "direct", "valence_top_at": "Γ", "conduction_bottom_at": "Γ", "least_direct_gap_eV": 2.42, "sizes_of_the_largest_moments_within_atomic_spheres_μB": {"Pd": 0.62}}, "ground_state": {"method": "r²SCAN", "program": "dft", "energy_above_hull_meV_per_atom": 22, "band_gap_eV": 0.92, "magnetic_order": "ferromagnetic", "kind_of_order_is_decided_in_this_method": false}, "notes_on_the_results": {"notes": ["Both edges belong to the majority spin.", "The remaining notes are on the crystal's structure and ground state.", "The crystal lies 22 meV per atom above another structure of this formula, one built by analogy with a form of IrP₃O₉, in space group P-1.", "The magnetic order is undecided, since the lowest states are too close to rank with confidence.", "The gap depends on the order: in r²SCAN and on the same k-points, another state, with opposed spins and no net moment, has a gap that is 0.13 eV wider."]}, "run_times": {"this_property": ["HSE06 single point with band energies (26 atoms, 30 k-points, bands at 7 k-points, spin-polarised): 82 s on 16 vCPUs (AMD EPYC)."]}}